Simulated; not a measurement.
{"formula": "Ni2RhTe3", "space_group": "P2_1/m", "property": "orbital make-up of the electronic states", "method": {"name": "r²SCAN+rVV10, with Löwdin's projections of the states", "program": "our DFT code", "known_error": "In our tests on 61 crystals, our DFT code and VASP agreed within 0.05 eV on a centre and 1 point on a share nine times in ten, but another choice of orbitals often changes a share by 10 to 60% of itself, and typically moves a centre by 0.1 eV, or by 0.3 for an early metal's d and 0.7 for a metal's p."}, "notes": ["Our DFT code projects the states on free atoms' orbitals, made orthogonal by Löwdin's method, and our own script averages over energy, so counts and shares are approximate.", "A shell's centre is the mean energy of the middle 80% of its filled states, over all its element's atoms, and its marks are the means around their 10% and 90% points. Its count includes its share of the bonds, so a formally empty shell has one too.", "Energies are from the Fermi level, and states are counted down to −12 eV, or −17 for Te 5s and Te 5p. A shell may have gaps between its marks, so its centre is a mean and needn't be a level. Weight in a distant band can pull a mark far out, and the centre too.", "Densities of states are of both spins, and are converged to about 5%, except beside narrow peaks and in dips. Those at the Fermi level are averaged over about 0.1 eV, so beside a steep edge they take in its tail.", "The rest of the states lies in shells that aren't named, such as most elements' outer s, or in no orbital, as between the atoms. Most metals' empty p shells aren't projected on, so their neighbours' counts and shares take in part of that weight.", "These states are calculated without spin–orbit coupling, which would split Te 5p.", "The remaining notes are on the crystal's structure and ground state.", "r²SCAN+rVV10 can give a metal moments that are too large, or that the real one lacks, and can choose the wrong order."], "structure": {"cell": {"a": 7.306, "b": 3.646, "c": 9.925, "beta": 105.8}, "sites": [["Ni", "2e", 0.0446, 0.25, 0.4258], ["Ni", "2e", 0.5912, 0.25, 0.0878], ["Rh", "2e", 0.2282, 0.25, 0.7048], ["Te", "2e", 0.5927, 0.25, 0.8353], ["Te", "2e", 0.7188, 0.25, 0.4859], ["Te", "2e", 0.9446, 0.25, 0.1709]], "relaxed_in": "r²SCAN+rVV10", "starting_structure": "a calculated one from the Alexandria database"}, "values": {"filled_shells": {"Ni 3d": {"electrons_per_atom": 8.9, "centre_eV": -2.17, "lower_mark_eV": -4.0, "upper_mark_eV": -0.8}, "Rh 4d": {"electrons_per_atom": 8.3, "centre_eV": -2.86, "lower_mark_eV": -5.1, "upper_mark_eV": -0.9}, "Te 5s": {"electrons_per_atom": 1.8, "centre_eV": -11.99, "lower_mark_eV": -13.0, "upper_mark_eV": -7.0}, "Te 5p": {"electrons_per_atom": 4.2, "centre_eV": -3.86, "lower_mark_eV": -6.0, "upper_mark_eV": -0.9}}, "states_at_the_fermi_level_per_eV_per_atom": 0.69, "mean_states_per_eV_per_atom_in_ranges_from_the_fermi_level": {"−1.5 to 0 eV": 0.97, "−0.3 to 0 eV": 0.61, "0 to 0.3 eV": 0.65, "0 to 1.5 eV": 0.57}, "shares_at_the_fermi_level_percent": {"Te 5p": 40, "Ni 3d": 35, "Rh 4d": 18, "Te 5s": 1, "the rest": 6}, "states_at_the_fermi_level_per_eV_per_atom_of_its_element": {"Ni 3d": 0.72, "Rh 4d": 0.74, "Te 5s": 0.017, "Te 5p": 0.55}}, "ground_state": {"method": "r²SCAN+rVV10", "program": "our DFT code", "energy_above_hull_meV_per_atom": 75, "magnetic_order": "antiferromagnetic"}, "notes_on_the_results": {"notes": ["Within 1.5 eV of the Fermi level the density of states, per eV and atom and averaged over about 0.1 eV, is highest (1.75) at the lower end of that range. Within 1.5 eV of the Fermi level it is lowest (0.39) at +1.30 eV."]}, "run_times": {"this_property": ["Our DFT code, r²SCAN+rVV10 single point with density of states (24 atoms, 120 k-points, 630-point k-mesh for the density of states, spin-polarised): 7.3 min on 16 vCPUs (Intel Xeon)."]}}